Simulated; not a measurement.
{"formula": "Ir3Sn7", "space_group": "Im-3m", "property": "surface energy and work function", "of": {"face": "(1 1 0)", "termination": "half a plane of Sn, with Ir at 1.05 Å beneath it as cut"}, "method": {"name": "r²SCAN on a slab", "program": "dft", "known_error": "In our r²SCAN tests, work functions were 0.2 eV too low on average and up to 0.7 (37 faces of 16 crystals), and five elements' mean surface energies within 21% of measurement; compounds' are untested."}, "notes": ["The surface stress is rough: in our test on one face of a metal, it went from 0.8 to 1.9 N/m with the mesh and the thickness.", "The cut leaves half of one plane on each side, and a face that ends in a whole plane can have very different values.", "The cut breaks 35.0 Sn–Sn (2.78 to 3.61 Å), 12.7 Ir–Sn (2.79 Å) and 3.2 Ir–Ir (2.98 Å) bonds per nm², for the two new faces together.", "The slab is bare and stoichiometric. A learned potential (PET-OMat) chose its cut and starting positions, from which r²SCAN relaxed it. A reconstruction may have been missed, and no other thickness was tried.", "The values leave out spin–orbit coupling.", "The remaining notes are on the crystal's structure and ground state.", "r²SCAN puts grey tin, the reference for Sn, about 0.1 eV per atom too far below white tin, the metal (against the real difference in Mehl et al., arXiv:2010.07168). So a metal's formation energy can be about 0.1 eV too high for each Sn atom, as our fit to measured intermetallics also finds, with a wide scatter. That changes its energy above the hull only where elemental Sn is a competing phase."], "structure": {"cell": {"a": 9.428}, "sites": [["Ir", "12e", 0.342, 0, 0], ["Sn", "12d", 0.25, 0, 0.5], ["Sn", "16f", 0.1648, 0.1648, 0.1648]], "relaxed_in": "r²SCAN", "starting_structure": "a measured one from the Crystallography Open Database", "slab": {"atoms": 80, "thickness_A": 13.3, "surface_cell": {"a": 9.43, "b": 13.33, "gamma": 90.0}}}, "values": {"surface_energy_J_per_m2": 0.89, "work_function_eV": 4.36, "tensile_surface_stress_averaged_over_directions_N_per_m": 1.6, "outer_atoms_move_out_from_slab_middle_A": {"Sn": -0.06}}, "ground_state": {"method": "r²SCAN", "program": "dft", "energy_above_hull_meV_per_atom": 23, "magnetic_order": "none"}, "notes_on_the_results": {"notes": ["Another cut of this face gives 0.92 J/m², as the mean of its two sides.", "Another cut of this face gives 0.84 J/m², as the mean of its two sides.", "The remaining notes are on the crystal's structure and ground state.", "Spin–orbit coupling takes the ground state's density of states at the Fermi level from 0.09 to 0.18 per eV per atom."]}, "run_times": {"this_property": ["The learned potential PET-OMat, first guess at the structure, which DFT may not use (20 atoms): 10 s on 4 vCPUs (Intel Xeon).", "The learned potential PET-OMat, screening and relaxations of candidate slabs, 4 runs (at most 112 atoms): from 35 s (1 face) to 2.2 min (7 faces) on 16 vCPUs, summing to 4.4 min.", "r²SCAN relaxation in a fixed cell, 8 runs (cell with vacuum): from 60 s (40 atoms, 25 k-points, 7 steps) to 2.8 min (60 atoms, 15 k-points, 8 steps) on 16 vCPUs (AMD EPYC), summing to 14 min.", "r²SCAN single point, 12 runs: from 42 s (20 atoms, 504 k-points) to 3.0 min (20 atoms, 595 k-points) on 16 vCPUs (AMD EPYC), summing to 20 min.", "Together these used 10 vCPU-hours.", "These runs were for 8 cuts of its faces together."]}}